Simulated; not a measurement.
{"formula": "Na6HgF8", "space_group": "Fm-3m", "property": "electric field gradients and quadrupole couplings", "method": {"name": "r²SCAN", "program": "dft", "known_error": "In our tests on 74 crystals, 83 quadrupole couplings of various elements lay typically 10% from the measured ones, and within 25% four times in five, though small ones can be far off."}, "notes": ["The gradients are for atoms at rest. Vzz is the tensor's principal value of largest size. A coupling is the size of eQVzz/h, for the isotope's tabulated quadrupole moment Q (Stone, IAEA, INDC(NDS)-0833, 2021). A site's number counts its element's sites in the structure's order.", "Spin–orbit coupling is left out, which can move the gradients at and beside Hg. In our tests it moved some heavy elements' by next to nothing, and Bi's in Bi₂Se₃ by over half.", "The remaining notes are on the crystal's structure and ground state.", "The gap of a halide in r²SCAN is typically 25 to 35% too narrow, by our tests."], "structure": {"cell": {"a": 9.345}, "sites": [["Na", "24d", 0, 0.25, 0.25], ["Hg", "4a", 0, 0, 0], ["F", "8c", 0.25, 0.25, 0.25], ["F", "24e", 0.2437, 0, 0]], "relaxed_in": "r²SCAN", "starting_structure": "a calculated one, made by putting other elements into a structure from the Materials Project or the Crystallography Open Database and relaxing it with the learned potential PET-OMat"}, "values": {"sites": {"Na": {"Vzz_1e21_V_per_m2": 0.174, "asymmetry": 0.49, "Vzz_axis": "along ⟨110⟩", "isotope": "23Na", "quadrupole_coupling_size_MHz": 0.437, "highest_NQR_line_MHz": 0.227}, "Hg": {"Vzz_1e21_V_per_m2": 0.0}, "F1": {"Vzz_1e21_V_per_m2": 0.0}, "F2": {"Vzz_1e21_V_per_m2": 4.81, "asymmetry": 0.0}}}, "ground_state": {"method": "r²SCAN", "program": "dft", "energy_above_hull_meV_per_atom": 35, "magnetic_order": "none"}, "run_times": {"this_property": ["r²SCAN single point with electric field gradients (15 atoms, 6×6×6 k-mesh): 6 s on 4 vCPUs (Intel Xeon)."]}}